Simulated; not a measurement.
{"formula": "La2InGaSe5", "space_group": "Cmc2_1", "property": "relaxed structure and formation energy", "method": {"name": "r²SCAN+rVV10", "program": "dft"}, "notes": ["The hull is built from a list of measured and predicted phases of these elements, in the same method. Most of those were relaxed by a learned potential and then loosely by DFT, which in a few left the potential's cell as it was.", "A label such as La1 counts that element's sites, in the structure's order.", "Our list of phases has no other structure of this formula, so none was compared."], "caution": "Some of these results are doubtful; see the notes after them.", "values": {"formation_energy_eV_per_atom": -1.49, "energy_above_hull_meV_per_atom": 115, "cohesive_energy_eV_per_atom": 4.56, "band_gap_eV": 0.55, "gap_is_direct": false, "least_direct_gap_eV": 0.64, "density_g_per_cm3": 5.63, "volume_Å3_per_atom": 28.1, "magnetic_order": "none", "dimensions_of_bonding": 3, "is_polar": true, "nearest_neighbours_Å": {"Ga–Se": 2.38, "La–Se": 2.91, "In–Se": 3.05}, "neighbours": {"La1 and La2": "7 Se at 2.91 to 3.36 Å", "In": "5 Se (2 at 3.05, 1 at 3.22 and 2 at 3.29 Å) [InSe₅ square pyramid; 1 more Se at 3.71 Å]", "Ga": "4 Se (1 at 2.38, 1 at 2.44 and 2 at 2.46 Å) [GaSe₄ tetrahedron, angles 95 to 115°]", "Se1": "2 Ga at 2.46 Å (110° apart) and 2 La at 3.25 and 3.36 Å", "Se2": "2 La at 2.91 Å and 2 In at 3.05 Å", "Se3": "1 Ga at 2.38 Å, 2 La at 3.05 Å and 2 In at 3.29 Å", "Se4": "4 La (2 at 2.98 and 2 at 3.10 Å) and 1 In at 3.22 Å", "Se5": "1 Ga at 2.44 Å and 4 La at 3.12 Å"}, "shortest_distances_of_other_pairs_Å": {"La–Ga": 3.75}, "lowest_mixture_of_other_formulas": [{"formula": "La2Se3", "space_group": "Pnma", "share_of_atoms": 0.556, "formation_energy_eV_per_atom": -2.356, "structure_is_by_analogy": true}, {"formula": "GaSe", "space_group": "R3m", "share_of_atoms": 0.222, "formation_energy_eV_per_atom": -0.676, "structure_is_from": "the Materials Project"}, {"formula": "InSe", "space_group": "R3m", "share_of_atoms": 0.222, "formation_energy_eV_per_atom": -0.654, "structure_is_from": "the Materials Project"}], "energy_above_that_mixture_meV_per_atom": 115}, "structure": {"cell": {"a": 4.035, "b": 21.057, "c": 11.903}, "sites": [["La", "4a", 0, 0.0896, 0], ["La", "4a", 0, 0.1198, 0.3717], ["In", "4a", 0, 0.2229, 0.6643], ["Ga", "4a", 0, 0.4365, 0.2388], ["Se", "4a", 0, 0.048, 0.6239], ["Se", "4a", 0, 0.3, 0.9764], ["Se", "4a", 0, 0.3425, 0.3497], ["Se", "4a", 0, 0.3756, 0.6737], ["Se", "4a", 0, 0.4919, 0.8998]], "relaxed_in": "r²SCAN+rVV10", "before_relaxation": {"source": "a calculated one from the Alexandria database", "space_group": "Cmc2_1", "cell": {"a": 4.053, "b": 22.483, "c": 11.866}, "sites": [["La", "4a", 0, 0.0853, 0], ["La", "4a", 0, 0.1122, 0.3715], ["In", "4a", 0, 0.2224, 0.6609], ["Ga", "4a", 0, 0.4378, 0.2361], ["Se", "4a", 0, 0.0445, 0.6199], ["Se", "4a", 0, 0.3135, 0.9778], ["Se", "4a", 0, 0.3487, 0.3484], ["Se", "4a", 0, 0.3789, 0.6725], ["Se", "4a", 0, 0.4937, 0.8992]]}}, "notes_on_the_results": {"notes": ["DFT reaches this structure both by itself and after a learned potential has taken the relaxation's first steps. No distortion of lower symmetry was looked for, except any that an order of spins or orbitals brings, so the crystal may be unstable against one.", "With a gap as narrow as this crystal's, r²SCAN+rVV10 can put the wrong valley lowest, as it does in Ge.", "Through its 7 Se, La1 shares faces with 3 La, edges with 1 La, 1 In and 2 Ga, and corners with 4 La, 4 In and 2 Ga. Through its 7 Se, La2 shares faces with 3 La, edges with 1 La and 1 In, and corners with 4 La, 4 In and 4 Ga. Through its 5 Se, In shares edges with 2 La and 2 In, and corners with 8 La and 2 Ga. Through its 4 Se, Ga shares edges with 2 La, and corners with 6 La, 2 In and 2 Ga (Ga–Se–Ga 110°).", "The formation energy is relative to double hcp La, fcc In, α-Ga and trigonal Se.", "No moments survive from a start with parallel spins.", "The band gap is indirect, from a point near k = (0, 0, 0.33) to Γ. At their nearest, the two edges' k-points lie 0.18 Å⁻¹ apart. The least direct gap lies at Γ. Here k is in the reciprocal axes of the conventional cell.", "At its size, the gap in r²SCAN+rVV10 is typically 20 to 40% too narrow, by our tests, and can be under half the real one."], "on_the_method": {"known_error": "On compounds with a large volume per atom in our tests, it missed measured formation enthalpies by 0.06 eV per atom and volumes by 1.7% on average. Its competing phases and elements may have used any of our builds. Put on one zero, their energies agreed within 0.13 meV per atom in nine of ten, but about one magnetic run in fifty ended in another state."}}, "run_times": {"relaxation_and_ground_state": ["The learned potential PET-MAD, first guess at the structure, which DFT may not use (18 atoms): 17 s on 4 vCPUs (AMD EPYC).", "r²SCAN+rVV10 single point, 2 runs (18 atoms, 20 k-points, spin-polarised): 44 to 52 s each on 4 vCPUs (AMD EPYC).", "r²SCAN+rVV10 single point, 2 runs (18 atoms, 80 k-points): 16 to 18 s each on 16 vCPUs (AMD EPYC).", "r²SCAN+rVV10 relaxation, 4 runs (18 atoms): from 14 s (20 k-points, 5 steps) to 37 s (40 k-points, 9 steps) on 16 vCPUs (AMD EPYC), summing to 94 s.", "r²SCAN+rVV10 single point with band energies, 2 runs (18 atoms, 80 k-points): 19 s (bands at 11 k-points) and 38 s (bands at 70 k-points) on 16 vCPUs (AMD EPYC).", "Together these used 57 vCPU-minutes."]}}